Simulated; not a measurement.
{"formula": "Cd2SeS", "space_group": "P3m1", "property": "point defect", "of": {"defect": "N on Se's site"}, "method": {"name": "r²SCAN+rVV10 supercell at one k-point, searched from several starting structures in PBEsol, corrected for its size, and set against HSE06's band edges", "program": "VASP 6.6.1, with our DFT code for the band edges and the permittivity, and pydefect 0.10.1 for the correction", "known_error": "Twenty-four acceptors' levels were 0.26 eV from measured ones on average, and mostly too deep; formation energies were 0.5 eV off for Schottky and Frenkel pairs, nearly all in halides, and a like calculation of neutral oxygen vacancies was 0.8 eV off."}, "notes": ["Charges from +1 to −1 were calculated, in a supercell of 48 atoms whose images lie 10.9 Å apart. There, at one mean-value k-point, away from Γ, VASP relaxed eight defect structures with PBEsol, and then, with r²SCAN+rVV10, the best at each charge that the defect held. A relaxation stops, often at its first step in the second functional, once it is predicted to gain under 4 meV more in the first or 8 meV in the second, and that gain is counted. One that runs out of steps may have up to 50 meV left. The size correction (after Kumagai and Oba) uses a static permittivity of 9.1 to 9.6 by axis.", "Only the nearest neighbours are listed, so longer bonds may be left out.", "The remaining notes are on the crystal's structure and ground state.", "The gap in r²SCAN+rVV10 is typically 20 to 30% too narrow, by our tests."], "caution": "Some of these results are doubtful; see the notes after them.", "structure": {"cell": {"a": 4.227, "c": 6.896}, "sites": [["Cd", "1a", 0, 0, 0], ["Cd", "1b", "1/3", "2/3", 0.4787], ["Se", "1a", 0, 0, 0.6162], ["S", "1b", "1/3", "2/3", 0.111]], "relaxed_in": "r²SCAN+rVV10", "starting_structure": "a calculated one from the Materials Project"}, "values": {"stable_charges": null, "transition_levels": null, "formation_energy_with_fermi_level_at_valence_band_top_eV": null, "formation_energy_with_fermi_level_in_mid_gap_eV": null}, "ground_state": {"method": "r²SCAN+rVV10", "program": "our DFT code", "energy_above_hull_meV_per_atom": 7, "magnetic_order": "none"}, "notes_on_the_results": {"notes": ["The band edges are HSE06's, by our DFT code, 1.7 eV apart. Aligned by the mean electrostatic potential, HSE06's valence-band top lies 0.30 eV below r²SCAN+rVV10's, and its conduction-band bottom 0.25 eV above r²SCAN+rVV10's, whose gap is 1.19 eV with the supercell's settings. Unless it is said below, a deep level stays put while those edges move, so its depth changes by that edge's shift.", "The defect's levels aren't settled, since at a charge of +1 the whole cell rearranged. Started from the same rearrangement, the perfect supercell gains nothing that matters in PBEsol, so the rearrangement is the defect's own, and reaches too far for this cell.", "The study goes on without counting those runs of the defect, so none of the numbers below is settled. That leaves no calculated state at a charge of +1, though one there may be stable. It may lie far lower, so any formation energy below may be far too high, and any charge beyond those that were calculated is a guess. As the Fermi level rises through the gap, the defect's charge goes from 0 to −1. (0/−1) lies 0.41 eV above the valence-band top and 1.33 eV below the conduction-band bottom: its hole traps itself on a single N (one with 4 Cd neighbours), though it is at the point of spreading. That comes from the closed shell's own orbital, counted from the band edge, which avoids the self-interaction that spreads such a carrier. This level moves with that edge, so HSE06's shift is no part of its depth. In our tests a carrier that spreads this far over its neighbours came out 0.2 to 0.3 eV too deep in a cell of the usual size.", "At a charge of −1, it has 4 Cd at 2.17 Å, where Se had 4 Cd at 2.62 to 2.65 Å. At a charge of 0 the defect has the trapped hole. 35% of its orbital is on one N, with 8% on one Cd and 13% in all on two Se nearby. The N's 4 bonds to Cd, of 2.17 Å, lengthen by between 0.03 and 0.13 Å.", "Formation energy, not settled: 2.87 eV with the Fermi level in mid-gap (3.33 eV at the valence-band top and 2.01 eV at the conduction-band bottom), under the conditions of growth that favour the defect most, with chemical potentials, counted from the elements at 0 K, of −1.03 eV for N and −1.45 eV for Se, in equilibrium with elemental Cd, N₂ gas at 1000 K and 1 bar and solid CdSe from the Materials Project. These energies put the crystal 7 meV per atom above its competing phases of other formulas, which is within the functional's error, so it is taken as level with them, which narrows the chemical potentials' range or fixes them.", "At a charge of 0 the defect can capture an electron from the conduction-band bottom, which frees 1.33 eV. Its luminescence isn't settled, since its levels aren't, so these numbers are only for information. The atoms then move, by 2.6 amu^½ Å in mass-weighted distance, and give 0.24 eV to phonons, so the emission peaks at 1.09 eV. Of that relaxation, 0.09 eV is the correction for the cell's size, mostly for the ions' polarisation beyond it. The motion and its forces are only those within the cell. By the forces that set off that motion, the phonons' mean energy is 30 meV, and so the Huang–Rhys factor is 8.0. That makes the band 0.20 eV wide at half its height in the cold, and 0.27 eV at 300 K. The two states' parabolas cross 1.2 eV up, which is the classical barrier to capture without light. Any error in HSE06's gap passes into these energies.", "At a charge of +1 at least one starting structure didn't settle, or rearranged the whole cell, and is left out.", "These further numbers aren't settled. A state at a charge of +1 isn't counted, since the whole cell rearranged. If it is counted, then by r²SCAN+rVV10's own states, at +1, 0 and −1, without the trapped one, the uncounted state at a charge of +1 misses being stable by 0.29 eV."]}, "run_times": {"this_property": ["Our DFT code, r²SCAN single point, 2 runs (4 atoms): 7 s (144 k-points) and 11 s (450 k-points) on 4 vCPUs (AMD EPYC).", "Our DFT code, r²SCAN single point with band energies, 3 runs (4 atoms): from 7 s (144 k-points, bands at 3 k-points) to 11 s (240 k-points, bands at 4 k-points) on 4 vCPUs (AMD EPYC), summing to 28 s.", "Our DFT code, HSE06 single point (4 atoms, 196 k-points): 14 s on 16 vCPUs (AMD EPYC).", "Our DFT code, r²SCAN DFPT Γ-point phonons, permittivity and Born charges with their ground state (4 atoms, 243 k-points, further k-points of its own for the field's response): 39 s on 16 vCPUs (AMD EPYC).", "pydefect, finite-size charge corrections, 11 runs: 3 to 4 s each on 4 vCPUs (AMD EPYC), summing to 38 s.", "Its runs, timed or not, include those on the perfect crystal, and any on an element, but not those behind its hull of competing phases."]}}